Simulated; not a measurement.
{"formula": "BaS", "space_group": "Fm-3m", "property": "a structure, formation energy and energy above competing phases from up to four learned potentials", "method": {"name": "a look by learned potentials, starting from the crystal as relaxed in r²SCAN+rVV10", "program": "UPET 0.3.1; MACE 0.3.16; ASE 3.30", "run_in": "the learned potential PET-MAD", "as_run": ["Learned potentials relaxed the crystal again, with its symmetry kept, so the structure and all values here come from their relaxations and not from DFT's. They give no moments and no gap. This is PET-MAD's structure."], "in_general": "Up to four learned potentials, and not DFT, relax the crystal, its elements and its likeliest competing phases: PET-MAD 1.6 and PET-OMATPES, which learned r²SCAN, and PET-OMat and MACE-MPA-0, which learned PBE. The first that suits it gives the values. None has dispersion or tells magnetic orders apart. For nine in ten dense, nonmagnetic crystals, volume was within 1% of r²SCAN's, and energy above competing phases within 25 meV per atom. ASE relaxes each structure, and our own scripts compare their energies. A gas is taken as a solid, with a fixed correction to r²SCAN's gas in the potentials that learned that functional."}, "notes": ["potential | learned from | space group | volume (Å³ per atom) | formation energy (eV per atom) | height above the lowest mixture (meV per atom)", "Fixed settings of the potentials' relaxations of a crystal and its competing phases, unless a run says otherwise: BFGS moves the atoms and the cell together, in steps of up to 0.15 Å, until the forces are under 0.003 eV/Å or ten energies in a row lie within 0.04 meV per atom. It stops after 300 steps, or fewer in a cell of over 20 atoms, and has then settled only if its energy moved by under 2 meV per atom in the last fifth of those steps."], "structure": {"cell": {"a": 6.392}, "sites": [["Ba", "4a", 0, 0, 0], ["S", "4b", 0.5, 0.5, 0.5]], "relaxed_in": "r²SCAN+rVV10", "starting_structure": "a measured one from the Crystallography Open Database"}, "values": {"volume_in_a_learned_potential_at_its_own_relaxed_structure_in_Å³_per_atom": 33.07, "formation_energy_in_a_learned_potential_at_its_own_relaxed_structures_in_eV_per_atom": -2.453, "energy_above_competing_phases_in_a_learned_potential_at_its_own_relaxed_structures_in_meV_per_atom": -346}, "notes_on_the_results": {"notes": ["Learned potentials relaxed the crystal again, with its symmetry kept, so the structure and all values here come from their relaxations and not from DFT's. They give no moments and no gap. This is PET-MAD's structure.", "Relaxed BaS: space group Fm-3m, 2 atoms in the primitive cell, 33.07 Å³ per atom, 4.25 g/cm³", "{\"group\": \"Fm-3m\", \"cell\": {\"a\": 6.419}, \"sites\": [[\"Ba\", \"4a\", 0, 0, 0], [\"S\", \"4b\", 0.5, 0.5, 0.5]]}", "Neighbours: Ba has 6 S at 3.21 Å [BaS₆ octahedron]. S has 6 Ba at 3.21 Å.", "PET-MAD | r²SCAN | Fm-3m | 33.07 | −2.453 | −346", "PET-OMATPES | r²SCAN | Fm-3m | 33.07 | −2.473 | −325", "PET-OMat | PBE | Fm-3m | 33.64 | −2.076 | −298", "MACE-MPA-0 | PBE | Fm-3m | 33.73 | −2.076 | −294", "Each potential's energies are on its own scale. It relaxed the elements too, and the listed phases that were likeliest to compete: 2 compounds of other formulas. In PET-MAD the energy above these competing phases is −346 meV per atom, which is the height above the mixture.", "In each potential, the lowest mixture is 69% Ba₆S₅ (from Alexandria, space group C2/m) and 31% Ba₂S₃ (from the Materials Project, space group I4_1md), by atoms.", "Relaxing the crystal took 2 steps in PET-MAD, 0 steps in PET-OMATPES (from PET-MAD's result), 2 steps in PET-OMat and 2 steps in MACE-MPA-0."]}, "run_times": {"this_calculation": ["The learned potentials MACE-MPA-0, PET-MAD, PET-OMat and PET-OMATPES, relaxation in each, 7 runs: from 12 s (2 atoms) to 1.9 min (32 atoms) on 4 vCPUs (AMD EPYC), summing to 4.0 min."]}}